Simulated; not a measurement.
{"formula": "Pt3Cu", "space_group": "Cmmm", "property": "Bader charges", "method": {"name": "r²SCAN, with Bader's analysis of the density", "program": "our DFT code", "known_error": "In our tests on over 100 crystals, our DFT code's and VASP's mean charges of an element differed by 0.01 e in the median, and by about 0.3 e at most, in perchlorates, where our DFT code's match a calculation with all the electrons."}, "notes": ["Sites are numbered by element in the order of the structure's list, and are given only where an element's atoms differ by 0.05 e or more.", "A Bader charge is not an oxidation state: in a salt it's usually smaller, and in an alloy it also counts how the atoms share the space.", "Our own script averages the atoms' charges, and gives any maximum of the density on a bond between two like atoms of a non-metal or metalloid to those atoms.", "Electrons between the atoms, as in an electride, count as an atom's unless the density has a maximum there.", "The values leave out spin–orbit coupling."], "values": {"mean_charges_e": {"Pt": -0.15, "Cu": 0.45}, "charges_of_unlike_sites_e": {"Pt1": -0.09, "Pt2": -0.18}, "mean_basin_volumes_Å3": {"Pt": 15.8, "Cu": 10.4}}, "structure": {"cell": {"a": 5.44, "b": 7.757, "c": 2.743}, "sites": [["Pt", "2a", 0, 0, 0], ["Pt", "4f", 0.25, 0.25, 0.5], ["Cu", "2b", 0.5, 0, 0]], "relaxed_in": "r²SCAN", "starting_structure": "a calculated one, made by putting other elements into a structure from the Materials Project or the Crystallography Open Database and relaxing it with the learned potential PET-OMat"}, "ground_state": {"method": "r²SCAN", "program": "our DFT code", "energy_above_hull_meV_per_atom": 0, "magnetic_order": "none"}, "run_times": {"this_property": ["Our DFT code, r²SCAN single point with Bader charges (4 atoms, 3,456 k-points): 38 s on 4 vCPUs (AMD EPYC)."]}}